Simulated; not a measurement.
{"formula": "CaZrNi2As2", "space_group": "P6_3/mmc", "property": "plasma frequency and Fermi velocity", "method": {"name": "r²SCAN", "program": "The DFT code and BoltzTraP2 26.3.1", "known_error": "In our tests on 28 metals, its plasma frequencies missed the measured ones by 13% in the median and were mostly too high, most of all in the magnets Fe and FeSn, at 1.7 and 2.6 times the measured."}, "notes": ["BoltzTraP2 interpolated the bands from 10192 irreducible k-points. The sums over the Fermi surface are at 300 K, without spin–orbit coupling. The plasma frequency is Drude's, unscreened. All electrons are taken to have one mean free path λ, which isn't calculated. Correlations that make electrons heavier are left out."], "structure": {"cell": {"a": 3.962, "c": 15.479}, "sites": [["Ca", "2b", 0, 0, 0.25], ["Zr", "2a", 0, 0, 0], ["Ni", "4f", "1/3", "2/3", 0.1067], ["As", "4f", "1/3", "2/3", 0.6164]], "relaxed_in": "r²SCAN", "starting_structure": "a calculated one, made by putting other elements into a structure from the Materials Project or the Crystallography Open Database and relaxing it with the learned potential PET-OMat"}, "values": {"plasma_frequency_eV": 3.39, "rms_fermi_velocity_1e5_m_per_s": 4.6, "resistivity_times_mean_free_path_1e-16_ohm_m2": 20.8, "lowest_plasma_frequency_eV": 2.06, "highest_plasma_frequency_eV": 3.89, "resistivity_times_mean_free_path_along_best_axis_1e-16_ohm_m2": 16.5, "resistivity_times_mean_free_path_along_worst_axis_1e-16_ohm_m2": 44.1}, "ground_state": {"method": "r²SCAN", "program": "dft", "energy_above_hull_meV_per_atom": 0, "magnetic_order": "none"}, "notes_on_the_results": {"notes": ["The plasma frequency is 3.89 eV in the ab plane and 2.06 along c, with a root mean square of 3.39. On their own k-mesh, these sums have 0.37 states per eV and atom at the Fermi level.", "The resistivity times λ is 16.5 × 10⁻¹⁶ Ω m² in the ab plane and 44.1 along c, with a harmonic mean of 20.8."]}, "run_times": {"this_property": ["r²SCAN single point with band energies (12 atoms, 300 k-points, bands at 38 k-points): 20 s on 4 vCPUs (AMD EPYC).", "r²SCAN single point with band energies, 23 runs (12 atoms, 300 k-points): from 12 s (bands at 99 k-points) to 60 s (bands at 700 k-points) on 16 vCPUs, summing to 12 min.", "BoltzTraP2, band interpolation and Boltzmann transport, 5 runs (12 atoms, 10 bands): from 4 s (38 irreducible k-points) to 21 s (1,400 irreducible k-points) on 4 vCPUs (AMD EPYC), summing to 42 s.", "BoltzTraP2, band interpolation and Boltzmann transport, 2 runs (12 atoms, 10 bands): 1.7 min (3,573 irreducible k-points) and 12 min (10,192 irreducible k-points) on 32 vCPUs (AMD EPYC).", "Together these used 11 vCPU-hours."]}}